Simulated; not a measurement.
{"series": "Single impacts of Ar on bare Cu(111), after adding 9.1 Cl per nm², along the normal, aimed at a point 0.1 Å from the highest atom, which is Cl", "what_changes": "the impact's energy", "about": "These values are gathered from the members' own records, and the series may have further members that aren't given here. A pair of members is compared in the methods that have both. The methods disagree on it if two put it in opposite orders, each by more than any stated margin, and it's otherwise too close to tell if one is within that margin. Signs are counted likewise. A percentage is null where the mean size is within the margin. Agreement between methods doesn't show that they're right.", "quantities": [{"quantity": "the share of its energy that the projectile takes away, in %", "methods_and_checks": ["Each value is from one trajectory of a neutral atom into a slab at rest, by Born–Oppenheimer dynamics in VASP in the functional that is named. It hasn't been checked against measurements. The periodic cells are small, which can change what leaves and the damage. Such cells were tested against much larger ones with Ar, on a learned potential. Where either cell lost an atom off its top, both lost as many in about 70%. The counts of broken bonds differed by 28% of their mean. Bonds are judged by distance."], "members": [{"member": "15 eV", "note": "In r²SCAN: The Ar is reflected, and keeps 1.02 eV (6.8% of its energy). Nothing else leaves within 543 fs. Its own record lists a doubt.", "r²SCAN": 6.8}, {"member": "25 eV", "note": "In r²SCAN: The Ar is reflected, and keeps 0.79 eV (3.1% of its energy). Nothing else leaves within 537 fs. Its own record lists a doubt.", "r²SCAN": 3.1}, {"member": "35 eV", "note": "In r²SCAN: The Ar is reflected, and keeps 0.65 eV (1.8% of its energy). Nothing else leaves within 646 fs. Its own record lists a doubt.", "r²SCAN": 1.8}, {"member": "50 eV", "note": "In r²SCAN: The Ar is reflected, and keeps 1.54 eV (3.1% of its energy). Nothing else leaves within 421 fs. Its own record lists a doubt.", "r²SCAN": 3.1}]}, {"quantity": "the projectile's greatest depth beneath the host's highest atom, in Å", "methods_and_checks": ["Each value is from one trajectory of a neutral atom into a slab at rest, by Born–Oppenheimer dynamics in VASP in the functional that is named. It hasn't been checked against measurements."], "members": [{"member": "15 eV", "note": "Its own record lists a doubt.", "r²SCAN": -2.86}, {"member": "25 eV", "note": "Its own record lists a doubt.", "r²SCAN": -2.6}, {"member": "35 eV", "note": "Its own record lists a doubt.", "r²SCAN": -2.48}, {"member": "50 eV", "note": "Its own record lists a doubt.", "r²SCAN": -2.37}]}, {"quantity": "the greatest kinetic energy of any of the slab's atoms, in eV", "methods_and_checks": ["Each value is from one trajectory of a neutral atom into a slab at rest, by Born–Oppenheimer dynamics in VASP in the functional that is named. It hasn't been checked against measurements."], "members": [{"member": "15 eV", "note": "Its own record lists a doubt.", "r²SCAN": 6.31}, {"member": "25 eV", "note": "Its own record lists a doubt.", "r²SCAN": 11.8}, {"member": "35 eV", "note": "Its own record lists a doubt.", "r²SCAN": 18.87}, {"member": "50 eV", "note": "Its own record lists a doubt.", "r²SCAN": 31.16}]}, {"quantity": "the potential energy at the step with the greatest force on the projectile, in eV", "methods_and_checks": ["Single points in VASP on structures from one r²SCAN trajectory for each member, counted from the slab at rest and the projectile far away. All the methods share those structures, and what an impact leaves is partly chance, so their agreement doesn't make a jump between members a trend. No such energy has been checked against a measurement."], "members": [{"member": "15 eV", "note": "Its own record lists a doubt.", "r²SCAN": 7.97, "r²SCAN+rVV10": 7.81, "PBEsol": 7.34, "RPBE": 8.27}, {"member": "25 eV", "note": "Its own record lists a doubt.", "r²SCAN": 13.32, "r²SCAN+rVV10": 13.14, "PBEsol": 12.54, "RPBE": 13.72}, {"member": "35 eV", "note": "Its own record lists a doubt.", "r²SCAN": 18.07, "r²SCAN+rVV10": 17.88, "PBEsol": 17.22, "RPBE": 18.53}, {"member": "50 eV", "note": "Its own record lists a doubt.", "r²SCAN": 24.92, "r²SCAN+rVV10": 24.74, "PBEsol": 24.03, "RPBE": 25.37}], "agreement": {"margin": 0.2, "all methods": {"on_each_member's_sign": {"agree": 4, "disagree": 0}, "on_each_pair's_order": {"agree": 6, "disagree": 0}}, "r²SCAN+rVV10 against r²SCAN": {"on_each_member's_sign": {"agree": 4, "disagree": 0}, "on_each_pair's_order": {"agree": 6, "disagree": 0}, "mean_difference": -0.178, "mean_absolute_difference_as_percent_of_the_mean_size": 1.1, "mean_absolute_difference_in_changes_between_members_as_percent_of_their_mean_size": 0.2}, "PBEsol against r²SCAN": {"on_each_member's_sign": {"agree": 4, "disagree": 0}, "on_each_pair's_order": {"agree": 6, "disagree": 0}, "mean_difference": -0.788, "mean_absolute_difference_as_percent_of_the_mean_size": 4.9, "mean_absolute_difference_in_changes_between_members_as_percent_of_their_mean_size": 1.5}, "RPBE against r²SCAN": {"on_each_member's_sign": {"agree": 4, "disagree": 0}, "on_each_pair's_order": {"agree": 6, "disagree": 0}, "mean_difference": 0.403, "mean_absolute_difference_as_percent_of_the_mean_size": 2.5, "mean_absolute_difference_in_changes_between_members_as_percent_of_their_mean_size": 1.0}}}]}